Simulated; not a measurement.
{"series": "cyclo[C(CH2)CCCHCH]*, on the clean faces of conductors", "what_changes": "the face", "about": "These values are gathered from the members' own records, and the series may have further members that aren't given here. A pair of members is compared in the methods that have both. The methods disagree on it if two put it in opposite orders, each by more than any stated margin, and it's otherwise too close to tell if one is within that margin. Signs are counted likewise. A percentage is null where the mean size is within the margin. Agreement between methods doesn't show that they're right.", "quantities": [{"quantity": "the energy of 6 CH4(g) → cyclo[C(CH2)CCCHCH]* + 10 H2(g), in eV", "methods_and_checks": ["Plane-wave PAW DFT. rev-vdW-DF2 made the structures and vibrations, from starts that learned potentials proposed, and r²SCAN+rVV10, optB88-vdW and RPBE are single points on those structures. optB88-vdW is close kin to rev-vdW-DF2, so their agreement shows little, and RPBE has no dispersion, so it binds large fragments too weakly. A star marks what is adsorbed. Each fragment is alone in its cell on a clean face, where a film that grows is crowded and rough. Energies are electronic, with no zero-point energy unless they say so. Against 9 binding energies of H, O and small molecules on Ru, Rh and Ir, derived from measurements, the mean absolute error was 0.33 eV (29% of the mean size) in rev-vdW-DF2, 0.49 (43%) in r²SCAN+rVV10, 0.33 (29%) in optB88-vdW and 0.29 (25%) in RPBE. In rev-vdW-DF2, all of them were too strong. RPBE's error is mostly that of NH₃ and two alkanes, which it binds too weakly or not at all. In rev-vdW-DF2, 7 differences between them of over 0.2 eV (0.61 on average) were 25% off, and 100% had the right sign. So rev-vdW-DF2 missed our pass mark (0.2 eV and 25%, with differences under 50% off and 85% right in sign). Trends between faces are barely tested. No measured case had a halogen, a precursor or a large ligand, or was on Mo or a compound."], "members": [{"member": "D0₂₃-ZrAl₃(110)", "rev-vdW-DF2": 6.55, "r²SCAN+rVV10": 7.52, "optB88-vdW": 6.47, "RPBE": 8.26}, {"member": "ScSi(010)", "rev-vdW-DF2": 6.16, "r²SCAN+rVV10": 7.05, "optB88-vdW": 6.08, "RPBE": 8.03}], "agreement": {"margin": 0.05, "all methods but RPBE": {"on_each_member's_sign": {"agree": 2, "disagree": 0}, "on_each_pair's_order": {"agree": 1, "disagree": 0}}, "all methods": {"on_each_member's_sign": {"agree": 2, "disagree": 0}, "on_each_pair's_order": {"agree": 1, "disagree": 0}}, "r²SCAN+rVV10 against rev-vdW-DF2": {"on_each_member's_sign": {"agree": 2, "disagree": 0}, "on_each_pair's_order": {"agree": 1, "disagree": 0}, "mean_difference": 0.93, "mean_absolute_difference_as_percent_of_the_mean_size": 14.6, "mean_absolute_difference_in_changes_between_members_as_percent_of_their_mean_size": 20.5}, "optB88-vdW against rev-vdW-DF2": {"on_each_member's_sign": {"agree": 2, "disagree": 0}, "on_each_pair's_order": {"agree": 1, "disagree": 0}, "mean_difference": -0.08, "mean_absolute_difference_as_percent_of_the_mean_size": 1.3, "mean_absolute_difference_in_changes_between_members_as_percent_of_their_mean_size": 0.0}, "RPBE against rev-vdW-DF2": {"on_each_member's_sign": {"agree": 2, "disagree": 0}, "on_each_pair's_order": {"agree": 1, "disagree": 0}, "mean_difference": 1.79, "mean_absolute_difference_as_percent_of_the_mean_size": 28.2, "mean_absolute_difference_in_changes_between_members_as_percent_of_their_mean_size": 41.0}}}]}